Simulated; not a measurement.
{"formula": "TiCoRhGe", "space_group": "F-43m", "property": "relaxed structure and formation energy", "method": {"name": "r²SCAN", "program": "dft", "known_error": "On magnetic metals in our tests, it missed measured formation enthalpies by 0.08 eV per atom and volumes by 2% on average. Its competing phases and elements may have used any of our builds. Put on one zero, their energies agreed within 0.13 meV per atom in nine of ten, but about one magnetic run in fifty ended in another state."}, "notes": ["A learned potential took the relaxation's first steps, and DFT finished it. No distortion of lower symmetry was looked for, except any that an order of spins or orbitals brings, so the crystal may be unstable against one.", "The hull is built from a list of measured and predicted phases of these elements, in the same method. Most of those were relaxed by a learned potential and then loosely by DFT, which in a few left the potential's cell as it was.", "In our tests the cohesive energies of 22 transition metals missed by 0.4 eV per atom on average, and a compound carries its elements' errors in proportion.", "Our list of phases has no other structure of this formula, so none was compared.", "r²SCAN puts the magnetic metals Cr, Fe and Co too low in energy beside many of their compounds, so one that has been made can seem unstable, most of all where that element is among its competing phases. In our tests, the formation energies of CoSb, Co₂P, Zr₂Co, HfCo₂, FeGe, FeSi and Cr₃Si lay about 0.1 to 0.2 eV per atom above measured ones, but those of Pt's alloys with Cr or Fe (CrPt₃, FePt, FePt₃ and Fe₃Pt) lay about as far below.", "r²SCAN can give a metal moments that are too large, or that the real one lacks, and can choose the wrong order."], "caution": "Some of these results are doubtful; see the notes after them.", "values": {"formation_energy_eV_per_atom": -0.634, "energy_above_hull_meV_per_atom": 34, "cohesive_energy_eV_per_atom": 5.32, "band_gap_eV": 0.0, "states_at_fermi_level_per_eV_per_atom": 0.13, "unenhanced_sommerfeld_coefficient_mJ_per_K2_per_mol_of_atoms": 0.3, "density_g_per_cm3": 8.72, "volume_Å3_per_atom": 13.44, "magnetic_order": "ferromagnetic", "kind_of_order_is_decided_in_this_method": true, "net_moment_μB_per_formula_unit": 2.0, "dimensions_of_bonding": 3, "is_polar": false, "nearest_neighbours_Å": {"Co–Ge": 2.59, "Ti–Co": 2.59, "Ti–Rh": 2.59}, "neighbours": {"Ti": "4 Co at 2.59 Å, 4 Rh at 2.59 Å and 6 Ge at 3.00 Å", "Co": "4 Ge at 2.59 Å, 4 Ti at 2.59 Å and 6 Rh at 3.00 Å", "Rh": "4 Ti at 2.59 Å, 4 Ge at 2.59 Å and 6 Co at 3.00 Å", "Ge": "4 Co at 2.59 Å, 4 Rh at 2.59 Å and 6 Ti at 3.00 Å"}, "lowest_mixture_of_other_formulas": [{"formula": "Co2TiGe", "space_group": "Fm-3m", "share_of_atoms": 0.5, "formation_energy_eV_per_atom": -0.504, "structure_is_from": "the Materials Project"}, {"formula": "Rh2TiGe", "space_group": "I4/mmm", "share_of_atoms": 0.5, "formation_energy_eV_per_atom": -0.831, "structure_is_from": "OQMD"}], "energy_above_that_mixture_meV_per_atom": 34}, "structure": {"cell": {"a": 5.991}, "sites": [["Ti", "4a", 0, 0, 0], ["Co", "4c", 0.25, 0.25, 0.25], ["Rh", "4d", 0.75, 0.75, 0.75], ["Ge", "4b", 0.5, 0.5, 0.5]], "relaxed_in": "r²SCAN", "before_relaxation": {"source": "a calculated one from the Open Quantum Materials Database", "space_group": "F-43m", "cell": {"a": 6.017}, "sites": [["Ti", "4a", 0, 0, 0], ["Co", "4c", 0.25, 0.25, 0.25], ["Rh", "4d", 0.75, 0.75, 0.75], ["Ge", "4b", 0.5, 0.5, 0.5]]}}, "notes_on_the_results": {"notes": ["The states at the Fermi level are averaged over about 0.1 eV. Its bands overlap so little that this average may be what gives it most of them, so they and the Sommerfeld coefficient are only rough.", "The formation energy is relative to ω-Ti (lower in r²SCAN than its usual form), ferromagnetic fcc Co (lower in r²SCAN than its usual form), fcc Rh and diamond Ge.", "It has no gap, as the valence and conduction bands overlap, by at least 0.12 eV."]}, "run_times": {"relaxation_and_ground_state": ["The learned potential PET-OMat, first guess at the structure, which DFT may not use (4 atoms): 11 s on 4 vCPUs (AMD EPYC).", "r²SCAN single point, 8 runs: from 5 s (4 atoms, 9×9×9 k-mesh, light settings) to 20 s (8 atoms, 512 k-points, spin-polarised, light settings) on 4 vCPUs (AMD EPYC), summing to 93 s.", "r²SCAN single point, 3 runs (16 atoms, spin-polarised): from 13 s (256 k-points, light settings) to 51 s (1,024 k-points) on 16 vCPUs (AMD EPYC), summing to 78 s.", "r²SCAN relaxation (4 atoms, 9×9×9 k-mesh, spin-polarised, 4 steps): 11 s on 4 vCPUs (AMD EPYC).", "r²SCAN relaxation, 3 runs (spin-polarised): from 9 s (8 atoms, 196 k-points, 5 steps) to 74 s (16 atoms, 1,024 k-points, 4 steps) on 16 vCPUs (AMD EPYC), summing to 95 s.", "r²SCAN single point with band energies, 4 runs (4 atoms, 16×16×16 k-mesh, spin-polarised): from 19 s (bands at 2 k-points) to 25 s (bands at 145 k-points) on 4 vCPUs (AMD EPYC), summing to 85 s.", "r²SCAN single point with band energies (4 atoms, 16×16×16 k-mesh, bands at 414 k-points, spin-polarised): 13 s on 16 vCPUs (AMD EPYC).", "Together these used 63 vCPU-minutes."]}}